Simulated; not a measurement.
{"formula": "Ba3Zr2O7", "space_group": "I4/mmm", "property": "point defect", "of": {"defect": "N on O's site", "site": ["O", "8g", 0, 0.5, 0.0962]}, "method": {"name": "r²SCAN supercell at one k-point, searched from several starting structures in PBEsol, corrected for its size, and set against HSE06's band edges", "program": "VASP 6.6.1, with our DFT code for the band edges and the permittivity, and pydefect 0.10.1 for the correction", "known_error": "Twenty-four acceptors' levels were 0.26 eV from measured ones on average, and mostly too deep; formation energies were 0.5 eV off for Schottky and Frenkel pairs, nearly all in halides, and a like calculation of neutral oxygen vacancies was 0.8 eV off."}, "notes": ["The remaining notes are on the crystal's structure and ground state.", "The gap in r²SCAN is typically 20 to 30% too narrow, by our tests."], "caution": "Some of these results are doubtful; see the notes after them.", "values": {"host_band_gap_eV": 4.68, "stable_charges": null, "transition_levels": [{"charges": "+3/+2", "above_valence_band_eV": 1.22, "below_conduction_band_eV": 3.47}, {"charges": "+2/+1", "above_valence_band_eV": null, "below_conduction_band_eV": null}, {"charges": "+1/0", "above_valence_band_eV": null, "below_conduction_band_eV": null}, {"charges": "0/-1", "above_valence_band_eV": 1.95, "below_conduction_band_eV": 2.73}], "formation_energy_with_fermi_level_at_valence_band_top_eV": {"+3": -2.56, "+2": -1.34, "+1": null, "0": 1.86, "-1": 3.81}, "formation_energy_with_fermi_level_in_mid_gap_eV": 1.46, "growth_for_these_energies": {"favours_the_defect": "most", "chemical_potentials_from_elements_at_0_K_eV": {"N": -1.03, "O": -4.64}, "in_equilibrium_with": ["N₂ gas at 1000 K and 1 bar", "solid Ba₂ZrO₄ from the Materials Project", "solid BaZrN₂ from the Materials Project"]}, "unpaired_electrons": {"+3": 2, "+2": 1, "+1": 0, "0": 1, "-1": 0}, "capture_of_a_carrier": {"charge_before": 0, "captures": "electron", "zero_phonon_line_eV": 2.73, "relaxation_energy_eV": 1.09, "mean_phonon_energy_meV": 52, "huang_rhys_factor": 21.0, "classical_barrier_to_nonradiative_capture_eV": 0.61, "emission_peak_if_radiative_eV": 1.64, "emission_width_at_300_K_eV": 0.64}}, "structure": {"cell": {"a": 4.204, "c": 21.853}, "sites": [["Ba", "2a", 0, 0, 0], ["Ba", "4e", 0, 0, 0.186], ["Zr", "4e", 0, 0, 0.4027], ["O", "2b", 0, 0, 0.5], ["O", "4e", 0, 0, 0.307], ["O", "8g", 0, 0.5, 0.0962]], "relaxed_in": "r²SCAN", "starting_structure": "a calculated one from the Materials Project"}, "ground_state": {"method": "r²SCAN", "program": "our DFT code", "energy_above_hull_meV_per_atom": 0, "magnetic_order": "none"}, "notes_on_the_results": {"notes": ["Charges from +3 to −1 were calculated, in a supercell of 108 atoms whose images lie 12.6 Å apart. There, at one mean-value k-point, away from Γ, VASP relaxed 20 defect structures with PBEsol, and then, with r²SCAN, the best at each charge that the defect held. A relaxation stops, often at its first step in the second functional, once it is predicted to gain under 4 meV more in the first or 8 meV in the second, and that gain is counted. One that runs out of steps may have up to 50 meV left. The size correction (after Kumagai and Oba) uses a static permittivity of 24 to 45 by axis. Of three sites it is on the one that is lowest at a charge of −1, by 0.16 and 0.21 eV in PBEsol. Its other charges were started only there, and on another site its levels may differ.", "Aligned by the mean electrostatic potential, HSE06's valence-band top lies 0.72 eV below r²SCAN's, and its conduction-band bottom 0.28 eV above r²SCAN's, whose gap is 3.69 eV with the supercell's settings. Unless it is said below, a deep level stays put while those edges move, so its depth changes by that edge's shift.", "At a charge of −1, it has 2 Zr at 2.05 Å and 2 Ba at 2.86 Å, where O had 2 Zr at 2.10 Å and 2 Ba at 2.88 Å. At a charge of 0, with one unpaired electron and 66% of the atoms' spin on one N, it has 2 Zr at 2.15 Å and 4 Ba at 2.89 to 2.96 Å, where O had 2 Zr at 2.10 Å and 4 Ba at 2.88 to 2.97 Å. At a charge of +2, with one unpaired electron and 59% of the atoms' spin on one N, it has 1 O at 1.39 Å, 1 Zr at 2.20 Å and 2 Ba at 2.85 Å, where O had 2 Zr at 2.10 Å and 2 Ba at 2.88 Å (of which 1 Zr is now 2.37 Å away), and lies 0.5 Å off the site, and one O atom has moved 1.2 Å towards the defect's site. At a charge of +3, with two unpaired electrons and 82% of the atoms' spin on one N and one O, it has 1 O at 1.28 Å, where O had 2 Zr at 2.10 Å and 2 Ba at 2.88 Å (of which 2 Ba are now 3.33 Å away and 2 Zr are now 2.36 to 2.40 Å away), and lies 0.5 Å off the site, and one O atom has moved 1.3 Å towards the defect's site.", "At a charge of 0 the defect can capture an electron from the conduction-band bottom, which frees 2.73 eV. The atoms then move, by 2.7 amu^½ Å in mass-weighted distance, and give 1.09 eV to phonons, so the emission peaks at 1.64 eV. Of that relaxation, 0.34 eV is the correction for the cell's size, mostly for the ions' polarisation beyond it. The motion and its forces are only those within the cell. By the forces that set off that motion, the phonons' mean energy is 52 meV, and so the Huang–Rhys factor is 21. That makes the band 0.56 eV wide at half its height in the cold, and 0.64 eV at 300 K. The two states' parabolas cross 0.61 eV up, which is the classical barrier to capture without light. Any error in HSE06's gap passes into these energies. Stiff modes rule the phonons' mean energy, so the Huang–Rhys factor is a lower bound. In our tests in GaN, this method's emission peaks were 0.15 to 0.9 eV too low.", "The closed shell at a charge of +1 came out unstable beside a stable open one, from whose structure it wasn't started. So a lower form or spin of it may have been missed, and its energy and levels aren't settled.", "These numbers aren't settled, and are only for information. The charges that came out stable are +3, +2, 0 and −1. With the Fermi level at the valence-band top, the formation energy came out at 0.37 eV at a charge of +1. Counted from the valence-band top, the runs put the level (+2/0) at 1.60 eV.", "N₂ and O₂ are taken as no richer than at 1000 K and 1 bar, and all else is at 0 K. With the Fermi level less than 0.85 eV above the valence-band top, or less than 0.88 eV below the conduction-band bottom, its energy is below zero, so it would form until it had pushed the Fermi level back.", "Its structure at a charge of +1 isn't described here, and may differ by bonds that are broken or made. Each charge's spin was chosen at a k-point that splits degenerate levels, and in PBEsol unless another came close there, so a higher one may be the true one. Only the nearest neighbours are listed, so longer bonds may be left out. HSE06 often makes so wide a gap too narrow, by a few tenths of an eV or, in the widest, by over 2 eV, so levels may lie further from one edge or both than is given, and one just inside the true gap may be missed. The edges' error also passes into the formation energies of charged states, and of those with a shallow or localised carrier."]}, "run_times": {"this_property": ["Our DFT code, r²SCAN single point (12 atoms, 64 k-points): 7 s on 4 vCPUs (Intel Xeon 6975P-C).", "Our DFT code, HSE06 single point with band energies (12 atoms, 25 k-points, bands at 5 k-points): 49 s on 16 vCPUs (AMD EPYC).", "Our DFT code, r²SCAN single point with band energies (12 atoms, 147 k-points, bands at 4 k-points): 11 s on 4 vCPUs (AMD EPYC).", "Our DFT code, r²SCAN DFPT Γ-point phonons, permittivity and Born charges with their ground state (12 atoms, 64 k-points, further k-points of its own for the field's response): 58 s on 4 vCPUs (AMD EPYC).", "pydefect, finite-size charge corrections, 23 runs: 2 to 5 s each on 4 vCPUs, summing to 60 s.", "Its runs, timed or not, include those on the perfect crystal, and any on an element, but not those behind its hull of competing phases."]}}